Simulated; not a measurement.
{"formula": "Rb2CuTaS4", "space_group": "Fddd", "property": "electronic permittivity and Born charges", "method": {"name": "HSE06 perturbation theory, with the ions held, on the structure from r²SCAN+rVV10", "program": "dft", "known_error": "In our tests of HSE06 on 19 crystals without moments, the electronic permittivity was typically 2% from the measured one, and at worst 35% too low."}, "notes": ["The indices and the reflectance, at normal incidence, hold well below the gap and above the vibrations, and the polarisability is by Clausius and Mossotti's relation. A single permittivity is a mean over directions, and the single index and the reflectance follow from the mean electronic permittivity. The principal indices are listed lowest first, and the birefringence is their spread.", "Tensors have x along a and y in the plane of a and b, and a Born tensor is that of the atom at its site's listed position, with a row for each direction of the field.", "The structure's stability wasn't tested in HSE06.", "The values leave out spin–orbit coupling.", "The remaining notes are on the crystal's structure and ground state.", "r²SCAN+rVV10 puts Cu's and Ag's filled d levels too high, so such a compound's gap is typically 0.6 to 1.1 eV too narrow, and can close."], "values": {"electronic_permittivity": 3.86, "refractive_index": 1.97, "principal_refractive_indices": [1.843, 1.89, 2.149], "birefringence": 0.306, "reflectance_below_the_gap": 0.106, "electronic_polarisability_Å3_per_formula_unit": 25.6, "electronic_permittivity_tensor": [[4.62, 0, 0], [0, 3.57, 0], [0, 0, 3.4]], "born_charges_e": [{"site": "Rb", "mean": 1.3, "tensor": [[1.21, -0.04, 0], [0, 1.37, 0], [0, 0, 1.3]]}, {"site": "Cu", "mean": 0.22, "tensor": [[-0.07, 0, 0], [0, 0.37, 0], [0, 0, 0.37]]}, {"site": "Ta", "mean": 2.49, "tensor": [[4.1, 0, 0], [0, 1.91, 0], [0, 0, 1.46]]}, {"site": "S", "mean": -1.32, "tensor": [[-1.61, 0.83, -0.7], [0.43, -1.25, 0.67], [-0.29, 0.56, -1.11]]}]}, "structure": {"origin_choice": 2, "cell": {"a": 5.555, "b": 13.391, "c": 23.633}, "sites": [["Rb", "16g", 0.125, 0.125, 0.4467], ["Cu", "8a", 0.125, 0.125, 0.125], ["Ta", "8b", 0.125, 0.125, 0.625], ["S", "32h", 0.1182, 0.2771, 0.9296]], "relaxed_in": "r²SCAN+rVV10", "starting_structure": "a measured one from the Crystallography Open Database"}, "ground_state": {"method": "r²SCAN+rVV10", "program": "dft", "energy_above_hull_meV_per_atom": 0, "magnetic_order": "none"}, "run_times": {"this_property": ["HSE06 single point (16 atoms, 15 k-points): 17 s on 16 vCPUs (AMD EPYC).", "HSE06 DFPT permittivity and Born charges with their ground state (16 atoms, 15 k-points, further k-points of its own for the field's response): 64 s on 32 vCPUs (AMD EPYC).", "Together these used 39 vCPU-minutes."]}}